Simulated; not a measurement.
{"formula": "CaPd2Ag10", "space_group": "Fmmm", "property": "vacancy", "of": {"defect": "Ca vacancy", "charge": 0}, "method": {"name": "r²SCAN supercell, relaxed in a fixed cell", "program": "dft", "known_error": "In 25 pure metals the vacancy's energy was 0.3 eV from the measured one on average and up to 1.1 eV off; no alloy or metallic compound was checked, and of magnetic compounds only two oxides, whose O vacancies were 0.3 and 0.9 eV too high."}, "notes": ["It is in a supercell of 52 atoms that repeats every 10.9 Å.", "In the compound the chemical potential of Ca is at most its element's, and wherever it is lower, the vacancy costs less by as much."], "caution": "Some of these results are doubtful; see the notes after them.", "structure": {"cell": {"a": 5.449, "b": 13.143, "c": 13.438}, "sites": [["Ca", "4a", 0, 0, 0], ["Pd", "8e", 0.25, 0.25, 0], ["Ag", "8d", 0.25, 0, 0.25], ["Ag", "16m", 0, 0.1093, 0.3921], ["Ag", "16m", 0, 0.1781, 0.172]], "relaxed_in": "r²SCAN", "starting_structure": "a calculated one from the Alexandria database"}, "values": {"formation_energy_with_its_atom_put_in_its_element_eV": 3.12, "the_same_with_no_atom_moved_eV": 3.2, "element_as": "fcc Ca (space group Fm-3m)", "change_of_net_moment_muB": 0.0}, "ground_state": {"method": "r²SCAN", "program": "dft", "energy_above_hull_meV_per_atom": 56, "magnetic_order": "none"}, "notes_on_the_results": {"notes": ["The energy with no atom moved is rough, since it adds the gain by relaxing as found on the relaxation's coarser k-points.", "Relaxing moves the nearest atoms: 16 Ag by 0.03 Å inwards on average; 4 Pd by 0.11 Å outwards.", "The final run's finer k-points raised the vacancy's energy by 0.16 eV, which is included. A learned potential (PET-OMat) gave DFT its first guess. It also pushed the atoms around this vacancy to look for other minima, and the lowest that it reached in that way led DFT to a higher form. Also relaxed: the same site from a pushed guess, 0.27 eV higher (its largest move is Ag's 2.08 Å and its shortest new contact is Ag–Ag at 3.24 Å). That comparison is only on the relaxation's coarser k-points."]}, "run_times": {"this_property": ["The learned potential PET-OMat, relaxations of a supercell with a vacancy (51 atoms, 1 defect position): 35 s on 16 vCPUs (AMD EPYC).", "r²SCAN relaxation in a fixed cell, 3 runs (16 k-points, 4 steps): from 22 s (52 atoms) to 96 s (51 atoms) on 16 vCPUs, summing to 2.5 min.", "r²SCAN single point, 7 runs: from 15 s (51 atoms, 16 k-points) to 3.0 min (13 atoms, 576 k-points) on 16 vCPUs, summing to 12 min.", "r²SCAN single point (13 atoms, 64 k-points): 47 s on 4 vCPUs (Intel Xeon).", "Together these used 4.1 vCPU-hours.", "Its runs, timed or not, include those on the perfect crystal, but not any shared ones behind its element's energy."]}}